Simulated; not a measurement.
{"formula": "V3Ga", "space_group": "Cmcm", "property": "electric field gradients and quadrupole couplings", "method": {"name": "r²SCAN", "program": "dft", "known_error": "In our tests on 74 crystals, none a known magnet or with a U, 83 quadrupole couplings lay typically 10% from the measured ones, but small ones can be far off, and in four salts with nearly degenerate d orbitals Fe's Mössbauer splittings were mostly 1.6 to 3 times too large."}, "notes": ["The gradients are for atoms at rest. Vzz is the tensor's principal value of largest size. A coupling is the size of eQVzz/h, for the isotope's tabulated quadrupole moment Q (Stone, IAEA, INDC(NDS)-0833, 2021). A site's number counts its element's sites in the structure's order.", "The gradients are those of the magnetic state, whose order, uneven filling of the orbitals or slight distortion can give a site a gradient or an asymmetry that the structure's symmetry forbids. Where it makes a site's atoms differ, the largest is given. An NQR line leaves out the hyperfine field of that order, which would split it.", "The remaining notes are on the crystal's structure and ground state.", "r²SCAN can give a metal moments that are too large, or that the real one lacks, and can choose the wrong order."], "caution": "Some of these results are doubtful; see the notes after them.", "structure": {"cell": {"a": 5.756, "b": 8.804, "c": 4.288}, "sites": [["V", "4c", 0, 0.1321, 0.25], ["V", "8g", 0.2479, 0.3929, 0.25], ["Ga", "4c", 0, 0.6533, 0.25]], "relaxed_in": "r²SCAN", "starting_structure": "a calculated one from the Open Quantum Materials Database"}, "values": {"sites": {"V1": {"Vzz_1e21_V_per_m2": 1.39, "asymmetry": 0.1, "isotope": "51V", "quadrupole_coupling_size_MHz": 1.75, "highest_NQR_line_MHz": 0.374}, "V2": {"Vzz_1e21_V_per_m2": 3.36, "asymmetry": 0.93, "isotope": "51V", "quadrupole_coupling_size_MHz": 4.23, "highest_NQR_line_MHz": 0.821}, "Ga": {"Vzz_1e21_V_per_m2": 1.19, "asymmetry": 0.26, "Vzz_axis": "along b", "isotope": "69Ga", "quadrupole_coupling_size_MHz": 4.93, "highest_NQR_line_MHz": 2.49}}}, "ground_state": {"method": "r²SCAN", "program": "dft", "energy_above_hull_meV_per_atom": 29, "magnetic_order": "antiferromagnetic"}, "notes_on_the_results": {"notes": ["By Löwdin's projections, Ga's p orbital along the axis of Vzz holds 0.93 electrons, and the two across it 0.99 each on average. These counts move charge from anions to cations, so they compare only between sites with like neighbours, and to about 0.03 electron. In our tests an imbalance of under 0.2 electron followed the gradient poorly.", "At V1 and V2, a coarser mesh of k-points may change the gradient by up to a quarter, or by 0.04 × 10²¹ V/m² where it is small.", "Where the asymmetry is near 1, Vzz's sign and axis say little.", "The remaining notes are on the crystal's structure and ground state.", "The crystal lies 29 meV per atom above another structure of this formula, one from our own calculations in space group Fm-3m."]}, "run_times": {"this_property": ["r²SCAN single point with electric field gradients, 2 runs (8 atoms, spin-polarised): 1.8 min (1,728 k-points) and 3.5 min (3,840 k-points) on 16 vCPUs (AMD EPYC).", "r²SCAN single point (8 atoms, 768 k-points, spin-polarised): 77 s on 16 vCPUs (AMD EPYC).", "Together these used 1.8 vCPU-hours."]}}